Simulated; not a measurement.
{"material": "amorphous SiO₂/largely crystalline HfO₂ with an oxide layer of 75% La and 25% Ba", "family": "dipole layers between amorphous silica and largely crystalline hafnia", "design": {"dopant": "La", "codopant": "Ba", "share": 25}, "added_cations_1e14_per_cm2": {"Ba": 1.81, "La": 5.44}, "method": "Learned potentials made this structure. NEP89 quenched the two films, and PET-MAD relaxed them, and then, with every mass set to 25 u, melted the middle of the stack at 5000 K, held it at 3200 K for 4.5 ps, cooled it to 1400 K in 9 ps and then to 100 K, and relaxed it. r²SCAN at 500 eV (PAW, Γ point, dipole correction) then relaxed it for up to 12 steps, towards 0.12 eV/Å. Atoms tagged 0 stayed where the potentials put them, and those tagged 2 moved as one body. The undoped stacks' and crystalline oxides' values were calculated beforehand in the DFT code, with the same PAW files. A threshold shift is the vacuum step of a blank, which is the same stack with a layer of HfO₂, less this stack's.", "check_against_measurements": "This method missed its check: for six elements, differences between mean shifts were 0.32 V off, where 0.25 was allowed and predicting no change gives 0.44. That supports a large change's direction, and not its size. The other quantities are unchecked. No measured shift was compared for Ba.", "limits": "There is no silicon channel, gate metal or fixed charge, and the layer was put at the interface by hand. The potentials have no explicit long-range electrostatics. PET-MAD's energies favour large dipoles more than r²SCAN's do, so it probably exaggerates differences between layers. The slab's free faces can set its gap. The melt's height is fixed by an assumed volume for each oxide, which the added thickness mostly repeats.", "note": "This is one small glass. Its step scatters from glass to glass by 0.6 to 1.2 V, depending on the layer, so only the mean of many is a prediction. A state's shares are as the DFT code divides it among the atoms, and another division would give other shares.", "zero_of_the_shifts": "The blank only adds HfO₂ to HfO₂, which should shift nothing, yet its vacuum step lies 0.26 ± 0.05 V from that of the stack with no layer, for an unknown cause. So the zero of these shifts is unsure by about that much, and those from the blank were mostly more negative than the measured ones.", "threshold_shift_of_all_cells_V": {"mean": -0.888, "standard_error": 0.074, "cells": 128, "mean_from_the_stack_with_no_layer": -0.624}, "r2SCAN": {"vacuum_step_hafnia_less_silica_eV": -0.995, "slab_gap_eV": 3.78, "highest_filled_state_shares": {"O": 0.92, "Si": 0.04, "Hf": 0.0, "La": 0.0, "Ba": 0.04}, "lowest_empty_state_shares": {"O": 0.4, "Si": 0.0, "Hf": 0.59, "La": 0.0, "Ba": 0.0}, "threshold_shift_V": -0.593, "largest_force_left_eV_per_angstrom": 0.084, "dopants": {"Ba": {"effective_coordination_number": 4.75, "oxygen_bond_angstrom": 2.652, "share_of_its_oxygens_on_Si": 0.8, "share_of_its_oxygens_on_Hf": 0.3}, "La": {"effective_coordination_number": 5.69, "oxygen_bond_angstrom": 2.463, "share_of_its_oxygens_on_Si": 0.33, "share_of_its_oxygens_on_Hf": 0.73}}, "Si_O_Si_bridges": 42, "oxygens_on_one_Si": 12, "O_O_bonds": 0}, "structure_from_the_learned_potentials": {"cell_angstrom": [10.5, 10.5, 29.0], "elements": "O Si O O Si O O O O O O O Si Si O O Si Si O O Si O O O O O O Si Si O Si Si O Si Si Si O Si O O O Si Si O O O O O Si Si O O Si Si O O O O O O Si O O O O Si O O O O Si O O O O Hf O O Hf O O O O O O O Hf O O O O O O Hf O O O O Hf O O O Hf Hf O O Hf Hf O O O O O O O O Hf O Hf O Hf Hf O Hf O Hf O Hf O Hf Hf O Hf O O Hf O Hf Hf O O Hf O Hf O O La La O O Ba O La O O Ba O La La La O O O", "tags": "1110101000100111000001001001111110110001010111110001001000010100101100101222221122111122212121221122121111222111111212221222212121112121222112111111111111111111111", "positions_angstrom": [[3.608, 5.919, 9.94], [6.402, 7.185, 13.933], [1.034, 10.31, 11.375], [10.174, 3.996, 5.081], [4.735, 2.298, 11.038], [6.128, 1.006, 5.559], [5.524, 1.365, 9.984], [4.032, 7.667, 8.182], [0.287, 7.834, 7.397], [8.171, 8.088, 7.746], [9.178, 8.063, 15.876], [9.475, 1.37, 5.472], [5.433, 10.312, 6.453], [3.442, 4.45, 9.389], [9.89, 8.796, 9.729], [0.757, 3.177, 12.0], [9.619, 8.668, 8.146], [2.504, 10.096, 6.714], [2.319, 4.42, 5.459], [2.261, 8.677, 5.912], [0.765, 8.012, 5.852], [6.884, 6.882, 9.808], [1.303, 0.606, 6.342], [10.314, 9.224, 5.241], [6.967, 0.706, 12.461], [5.412, 8.695, 6.135], [7.575, 3.194, 5.383], [1.407, 7.019, 11.718], [8.684, 6.521, 15.721], [4.585, 3.654, 10.163], [6.257, 7.918, 10.879], [7.664, 0.139, 11.099], [10.043, 3.922, 9.65], [4.936, 7.294, 6.878], [6.178, 1.777, 13.49], [0.704, 4.143, 10.771], [6.409, 2.52, 7.685], [6.594, 1.3, 8.746], [6.242, 6.45, 7.325], [2.031, 3.822, 9.829], [8.523, 5.543, 8.304], [10.334, 9.28, 11.233], [10.264, 0.127, 6.126], [7.924, 1.056, 9.728], [0.717, 5.715, 11.082], [7.829, 5.943, 16.977], [6.611, 7.368, 12.329], [6.923, 9.34, 10.559], [9.132, 2.937, 5.789], [0.816, 5.0, 5.713], [6.099, 10.469, 7.936], [2.156, 7.849, 10.495], [6.217, 2.586, 6.06], [9.75, 4.507, 8.178], [7.717, 6.329, 14.415], [9.269, 3.171, 7.393], [0.504, 5.069, 7.311], [4.152, 6.164, 6.001], [0.719, 6.55, 5.149], [6.506, 8.666, 14.607], [3.755, 4.588, 6.232], [2.289, 6.588, 12.995], [2.544, 9.824, 8.307], [3.454, 4.271, 7.796], [4.679, 8.166, 10.692], [7.463, 6.754, 8.318], [4.941, 1.102, 14.266], [9.035, 10.104, 11.818], [3.888, 0.28, 6.312], [4.923, 3.544, 5.733], [3.559, 7.523, 9.73], [9.679, 10.195, 7.588], [1.987, 8.062, 19.523], [2.716, 2.562, 21.899], [10.49, 2.554, 22.094], [4.12, 7.804, 22.389], [2.748, 0.805, 23.85], [8.0, 0.806, 23.851], [1.505, 1.657, 16.789], [4.645, 8.033, 20.378], [10.484, 6.05, 22.098], [7.994, 4.305, 23.865], [9.697, 0.697, 20.266], [7.362, 8.994, 19.073], [6.714, 3.613, 17.89], [10.407, 6.019, 18.435], [9.367, 4.301, 22.39], [2.744, 4.302, 23.86], [0.309, 0.799, 23.909], [2.731, 5.087, 15.686], [2.707, 6.048, 21.902], [5.575, 2.826, 12.369], [7.957, 6.048, 21.904], [7.003, 2.935, 19.724], [7.966, 2.564, 21.904], [10.49, 9.549, 22.09], [4.61, 9.49, 18.269], [1.395, 4.026, 20.041], [1.458, 2.553, 23.482], [7.996, 7.802, 23.855], [10.138, 9.373, 18.239], [5.555, 7.808, 23.919], [1.074, 5.398, 16.837], [3.178, 7.09, 14.844], [3.323, 9.005, 14.356], [2.58, 5.822, 18.405], [4.12, 4.305, 22.389], [6.708, 2.556, 23.486], [5.236, 9.553, 22.098], [5.465, 6.3, 18.636], [1.419, 7.335, 16.099], [8.92, 4.084, 20.214], [10.028, 7.788, 20.372], [1.427, 1.28, 19.224], [4.166, 7.543, 16.56], [0.305, 7.802, 23.914], [3.136, 2.452, 19.679], [5.56, 0.805, 23.912], [9.372, 7.8, 22.386], [5.553, 4.305, 23.918], [5.642, 9.78, 19.893], [4.126, 0.807, 22.386], [2.744, 7.801, 23.857], [6.704, 6.054, 23.49], [5.241, 2.557, 22.097], [3.87, 7.559, 18.56], [5.233, 6.056, 22.103], [0.595, 9.504, 19.953], [2.714, 9.552, 21.901], [1.137, 6.161, 19.922], [8.426, 0.146, 18.248], [7.317, 0.126, 16.635], [1.456, 9.549, 23.482], [5.019, 6.387, 14.225], [7.966, 9.552, 21.902], [10.389, 2.697, 19.536], [0.302, 4.3, 23.916], [9.377, 0.801, 22.384], [6.706, 9.553, 23.484], [0.264, 9.844, 14.474], [0.388, 3.386, 17.477], [1.452, 6.049, 23.486], [4.157, 0.818, 20.303], [0.529, 9.135, 16.293], [6.794, 0.995, 19.547], [0.152, 7.978, 12.133], [2.246, 0.282, 13.349], [4.688, 4.622, 17.361], [1.877, 2.024, 14.929], [2.138, 10.252, 16.742], [1.448, 1.202, 9.401], [9.892, 5.376, 15.636], [7.848, 6.684, 19.117], [3.199, 2.623, 17.686], [7.366, 2.236, 14.498], [2.857, 3.856, 13.348], [8.679, 2.221, 18.471], [4.907, 9.869, 15.976], [8.519, 3.278, 16.372], [8.443, 10.172, 14.583], [4.83, 3.623, 19.841], [9.989, 0.827, 16.614], [3.375, 1.646, 11.552]]}, "structure_after_r2SCAN": {"cell_angstrom": [10.5, 10.5, 29.0], "elements": "O Si O O Si O O O O O O O Si Si O O Si Si O O Si O O O O O O Si Si O Si Si O Si Si Si O Si O O O Si Si O O O O O Si Si O O Si Si O O O O O O Si O O O O Si O O O O Si O O O O Hf O O Hf O O O O O O O Hf O O O O O O Hf O O O O Hf O O O Hf Hf O O Hf Hf O O O O O O O O Hf O Hf O Hf Hf O Hf O Hf O Hf O Hf Hf O Hf O O Hf O Hf Hf O O Hf O Hf O O La La O O Ba O La O O Ba O La La La O O O", "tags": "1110101000100111000001001001111110110001010111110001001000010100101100101222221122111122212121221122121111222111111212221222212121112121222112111111111111111111111", "positions_angstrom": [[3.705, 5.974, 9.984], [6.513, 7.437, 13.888], [1.059, 10.397, 11.226], [10.174, 3.996, 5.081], [4.838, 2.434, 10.964], [6.128, 1.006, 5.559], [5.53, 1.364, 9.978], [4.032, 7.667, 8.182], [0.287, 7.834, 7.397], [8.171, 8.088, 7.746], [9.295, 8.374, 15.831], [9.475, 1.37, 5.472], [5.433, 10.312, 6.453], [3.493, 4.528, 9.377], [9.872, 8.782, 9.728], [0.804, 3.139, 11.997], [9.619, 8.668, 8.146], [2.504, 10.096, 6.714], [2.319, 4.42, 5.459], [2.261, 8.677, 5.912], [0.765, 8.012, 5.852], [6.864, 6.956, 9.789], [1.303, 0.606, 6.342], [10.314, 9.224, 5.241], [7.035, 0.875, 12.395], [5.412, 8.695, 6.135], [7.575, 3.194, 5.383], [1.416, 7.099, 11.692], [8.866, 6.826, 15.588], [4.706, 3.708, 9.99], [6.249, 8.029, 10.83], [7.706, 0.229, 11.062], [10.11, 3.961, 9.649], [4.936, 7.294, 6.878], [6.36, 2.081, 13.353], [0.736, 4.167, 10.817], [6.409, 2.52, 7.685], [6.594, 1.3, 8.746], [6.242, 6.45, 7.325], [2.103, 3.931, 9.906], [8.523, 5.543, 8.304], [10.363, 9.356, 11.178], [10.264, 0.127, 6.126], [7.952, 1.125, 9.683], [0.723, 5.725, 11.215], [8.05, 6.164, 16.831], [6.599, 7.49, 12.275], [6.932, 9.446, 10.536], [9.132, 2.937, 5.789], [0.816, 5.0, 5.713], [6.099, 10.469, 7.936], [2.112, 7.844, 10.394], [6.217, 2.586, 6.06], [9.75, 4.507, 8.178], [7.881, 6.639, 14.305], [9.269, 3.171, 7.393], [0.504, 5.069, 7.311], [4.152, 6.164, 6.001], [0.719, 6.55, 5.149], [6.608, 8.945, 14.49], [3.755, 4.588, 6.232], [2.413, 6.79, 12.912], [2.544, 9.824, 8.307], [3.454, 4.271, 7.796], [4.667, 8.288, 10.648], [7.463, 6.754, 8.318], [5.128, 1.53, 14.213], [9.074, 10.191, 11.772], [3.888, 0.28, 6.312], [4.923, 3.544, 5.733], [3.562, 7.572, 9.721], [9.679, 10.195, 7.588], [2.148, 8.526, 19.328], [2.879, 3.028, 21.693], [10.653, 3.02, 21.888], [4.283, 8.27, 22.183], [2.911, 1.271, 23.644], [8.163, 1.272, 23.644], [1.648, 2.037, 16.648], [4.824, 8.47, 20.194], [10.647, 6.516, 21.892], [8.157, 4.771, 23.659], [9.846, 1.146, 20.065], [7.519, 9.43, 18.901], [6.768, 3.89, 17.614], [10.576, 6.46, 18.251], [9.53, 4.767, 22.183], [2.907, 4.768, 23.654], [0.472, 1.265, 23.703], [2.874, 5.436, 15.543], [2.87, 6.514, 21.696], [5.753, 3.064, 12.188], [8.12, 6.514, 21.698], [7.136, 3.372, 19.48], [8.13, 3.03, 21.698], [10.653, 10.015, 21.884], [4.758, 9.928, 18.097], [1.538, 4.474, 19.84], [1.62, 3.019, 23.276], [8.159, 8.268, 23.649], [10.286, 9.795, 18.081], [5.718, 8.274, 23.713], [1.241, 5.766, 16.691], [3.297, 7.448, 14.7], [3.436, 9.331, 14.132], [2.754, 6.26, 18.247], [4.283, 4.771, 22.183], [6.872, 3.022, 23.28], [5.399, 10.019, 21.891], [5.66, 6.76, 18.416], [1.56, 7.702, 15.926], [9.053, 4.554, 19.99], [10.205, 8.239, 20.185], [1.574, 1.705, 19.045], [4.261, 7.974, 16.399], [0.468, 8.268, 23.708], [3.288, 2.916, 19.479], [5.723, 1.271, 23.706], [9.535, 8.266, 22.18], [5.716, 4.771, 23.712], [5.796, 10.234, 19.705], [4.289, 1.273, 22.179], [2.908, 8.267, 23.65], [6.867, 6.52, 23.283], [5.404, 3.023, 21.89], [4.041, 7.992, 18.395], [5.396, 6.522, 21.897], [0.773, 9.979, 19.767], [2.877, 10.018, 21.695], [1.296, 6.629, 19.741], [8.575, 0.583, 18.082], [7.428, 0.519, 16.493], [1.619, 10.015, 23.275], [5.166, 6.612, 14.28], [8.129, 10.018, 21.696], [10.528, 3.154, 19.342], [0.465, 4.766, 23.709], [9.54, 1.267, 22.178], [6.87, 10.019, 23.277], [0.326, 10.137, 14.345], [0.533, 3.784, 17.306], [1.616, 6.515, 23.28], [4.321, 1.286, 20.101], [0.65, 9.474, 16.172], [6.955, 1.431, 19.391], [0.187, 8.08, 12.115], [2.217, 0.597, 13.218], [4.844, 5.085, 17.139], [2.006, 2.383, 14.792], [2.257, 10.619, 16.552], [1.572, 1.325, 9.319], [10.105, 5.737, 15.432], [8.065, 7.144, 18.911], [3.333, 3.041, 17.49], [7.611, 2.558, 14.259], [3.04, 4.146, 13.253], [8.815, 2.667, 18.29], [4.999, 10.248, 15.801], [8.658, 3.65, 16.157], [8.528, 10.499, 14.483], [4.963, 4.093, 19.657], [10.098, 1.216, 16.453], [3.465, 1.872, 11.533]]}, "run_times": ["melt and quench of 2 cells with the learned potential PET-MAD, 64 runs (163 atoms): 2,052 to 6,384 s each on 4 vCPUs (AMD EPYC, Intel Xeon).", "r²SCAN relaxation, 128 runs (163 atoms): 150 to 1,364 s each on 16 vCPUs (AMD EPYC, Intel Xeon).", "HSE06 single point, 4 runs (163 atoms): 572 to 714 s each on 16 vCPUs (AMD EPYC)."]}